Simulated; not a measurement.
{"formula": "YCrS3", "space_group": "Pnma", "property": "relaxed structure and formation energy", "method": {"name": "r²SCAN", "program": "dft", "known_error": "On compounds other than oxides and halides in our tests, it missed measured formation enthalpies by 0.06 eV per atom and volumes by 1.6% on average. Its competing phases and elements may have used any of our builds. Put on one zero, their energies agreed within 0.13 meV per atom in nine of ten, but about one magnetic run in fifty ended in another state."}, "notes": ["A learned potential took the relaxation's first steps, and DFT finished it. No distortion of lower symmetry was looked for, except any that an order of spins or orbitals brings, so the crystal may be unstable against one.", "The hull is built from a list of measured and predicted phases of these elements, in the same method. Most of those were relaxed by a learned potential and then loosely by DFT, which in a few left the potential's cell as it was.", "In our tests the cohesive energies of 22 transition metals missed by 0.4 eV per atom on average, and a compound carries its elements' errors in proportion.", "A label such as S1 counts that element's sites, in the structure's order.", "Our list of phases has no other structure of this formula, so none was compared.", "r²SCAN can choose the wrong magnetic order, or give one to a crystal that really has none."], "caution": "Some of these results are doubtful; see the notes after them.", "structure": {"cell": {"a": 7.621, "b": 3.707, "c": 12.871}, "sites": [["Y", "4c", 0.0897, 0.25, 0.1717], ["Cr", "4c", 0.3443, 0.25, 0.9502], ["S", "4c", 0.1929, 0.25, 0.7891], ["S", "4c", 0.3416, 0.25, 0.5079], ["S", "4c", 0.4852, 0.25, 0.1132]], "relaxed_in": "r²SCAN", "before_relaxation": {"source": "a guess, made by putting other elements into another crystal's structure, and relaxing or resizing it with learned potentials", "space_group": "Pnma", "cell": {"a": 7.707, "b": 3.706, "c": 12.752}, "sites": [["Y", "4c", 0.0854, 0.25, 0.1735], ["Cr", "4c", 0.3366, 0.25, 0.9506], ["S", "4c", 0.1924, 0.25, 0.787], ["S", "4c", 0.3431, 0.25, 0.5113], ["S", "4c", 0.4911, 0.25, 0.1101]]}}, "values": {"formation_energy_eV_per_atom": -1.694, "energy_above_hull_meV_per_atom": 32, "cohesive_energy_eV_per_atom": 4.99, "band_gap_eV": 0.71, "gap_is_direct": true, "least_direct_gap_eV": 0.71, "density_g_per_cm3": 4.33, "volume_Å3_per_atom": 18.18, "magnetic_order": "antiferromagnetic", "kind_of_order_is_decided_in_this_method": true, "net_moment_μB_per_formula_unit": 0.0, "dimensions_of_bonding": 3, "is_polar": false, "nearest_neighbours_Å": {"Cr–S": 2.36, "Y–S": 2.86}, "neighbours": {"Y": "9 S at 2.86 to 3.11 Å", "Cr": "6 S at 2.36 to 2.45 Å [CrS₆ octahedron, angles 80 to 101°]", "S1": "1 Cr at 2.37 Å and 4 Y (2 at 2.89 and 2 at 2.91 Å)", "S2": "2 Cr at 2.45 Å (98° apart) and 3 Y (2 at 2.86 and 1 at 2.99 Å)", "S3": "3 Cr (1 at 2.36 and 2 at 2.41 Å) and 2 Y at 2.88 and 3.11 Å"}, "shortest_distances_of_other_pairs_Å": {"Cr–Cr": 3.27, "Y–Cr": 3.45, "Y–Y": 3.71}, "lowest_mixture_of_other_formulas": [{"formula": "Cr2S3", "space_group": "R-3", "share_of_atoms": 0.5, "formation_energy_eV_per_atom": -1.044, "structure_is_from": "the Materials Project"}, {"formula": "Y2S3", "space_group": "Ia-3", "share_of_atoms": 0.5, "formation_energy_eV_per_atom": -2.408, "structure_is_by_analogy": true}], "energy_above_that_mixture_meV_per_atom": 32}, "notes_on_the_results": {"notes": ["Through its 9 S, Y shares faces with 4 Y and 1 Cr, edges with 2 Y and 4 Cr, and corners with 4 Y and 5 Cr. Through its 6 S, Cr shares a face with 1 Y, edges with 4 Y and 4 Cr, and corners with 5 Y.", "The formation energy is relative to hcp Y (ferromagnetic in r²SCAN, unlike the real metal; the moments lower that metal by about 40 meV per Y atom), antiferromagnetic bcc Cr and orthorhombic S₈.", "The Y₂S₃ in the mixture lies 9 meV per atom below a measured form, which is in space group P2_1/m (COD 4030479).", "The relaxed crystal is itself among the listed phases, one built by analogy with a form of SmCrS₃.", "The band gap is direct, at Γ.", "Without a U, the gap in r²SCAN of a compound with moments on an open d shell can be several times too narrow."]}, "run_times": {"relaxation_and_ground_state": ["The learned potential PET-OMat, first guess at the structure, which DFT may not use (20 atoms): 13 s on 4 vCPUs (AMD EPYC).", "r²SCAN single point, 6 runs (20 atoms): from 13 s (48 k-points, light settings) to 27 s (48 k-points, spin-polarised, light settings) on 4 vCPUs (AMD EPYC), summing to 2.2 min.", "r²SCAN single point, 20 runs (spin-polarised): from 6 s (20 atoms, 48 k-points, light settings) to 40 s (40 atoms, 64 k-points, light settings) on 16 vCPUs (AMD EPYC), summing to 5.7 min.", "r²SCAN relaxation, 2 runs (20 atoms, spin-polarised, 7 steps): 21 s (60 k-points) and 28 s (48 k-points) on 16 vCPUs (AMD EPYC).", "r²SCAN single point with band energies, 2 runs (20 atoms, 112 k-points, spin-polarised): 19 s (bands at 4 k-points) and 53 s (bands at 96 k-points) on 16 vCPUs (AMD EPYC).", "Together these used 2.2 vCPU-hours."]}}